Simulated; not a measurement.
{"formula": "Rb3YTa2O8", "space_group": "P-3m1", "property": "spin–orbit splittings at the band edges", "method": {"name": "r²SCAN with spin–orbit coupling", "program": "dft", "known_error": "In our tests on 11 semiconductors with no atom heavier than tellurium, r²SCAN's split-off energies were typically 5% under the measured ones (in Carrier and Wei, arXiv:cond-mat/0403409), while its gaps are usually too narrow, and its spin splittings have had only one test against measurement (Sakano et al., arXiv:1205.3005)."}, "notes": ["The bands, and so the gap, were made self-consistent with spin–orbit coupling, with no atom moved.", "The crystal has an inversion, which with time reversal keeps every level twofold, so no band's spins are split.", "The remaining notes are on the crystal's structure and ground state.", "In a wide-gap oxide of Ti, V, Nb, Ta, Mo or W, the gap in r²SCAN is typically 0 to 15% below the measured edge of absorption, by our tests."], "structure": {"cell": {"a": 6.193, "c": 7.914}, "sites": [["Rb", "1a", 0, 0, 0], ["Rb", "2d", "1/3", "2/3", 0.3153], ["Y", "1b", 0, 0, 0.5], ["Ta", "2d", "1/3", "2/3", 0.7541], ["O", "2d", "1/3", "2/3", 0.9814], ["O", "6i", 0.1702, 0.8298, 0.6702]], "relaxed_in": "r²SCAN", "starting_structure": "a calculated one from the Alexandria database"}, "values": {"r²SCAN_gap_without_the_coupling_eV": 5.0, "r²SCAN_gap_with_the_coupling_eV": 4.99, "valence_top_at": "M", "conduction_bottom_at": "Γ", "valence_spin_splitting_meV": 0, "valence_spin_splitting_coefficient_α_eV_Å": 0, "conduction_spin_splitting_meV": 0, "conduction_spin_splitting_coefficient_α_eV_Å": 0}, "ground_state": {"method": "r²SCAN", "program": "dft", "energy_above_hull_meV_per_atom": 19, "magnetic_order": "none"}, "notes_on_the_results": {"notes": ["Without the coupling, the conduction edge at Γ has three levels within 228 meV. With it, the second pair of levels there lies 161 meV higher than the first, and the third 277 meV higher. The closest fit to one threefold level has a split-off energy of 134 meV, with the reverse of the coupling's sign in p orbitals. That doesn't count as a value, since the fit misses one of the levels by 20 meV.", "Without the coupling, the valence edge isn't a threefold level that lies clear of the other bands, so it gets no split-off energy."]}, "run_times": {"this_property": ["r²SCAN+SOC single point with band energies (14 atoms, 36 k-points, with a search for the band edges over many further k-points): 8 s on 16 vCPUs (AMD EPYC)."]}}